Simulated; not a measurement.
{"formula": "Li6NIBr2", "space_group": "C2/m", "property": "band gap", "method": {"name": "HSE06, without phonons or spin–orbit coupling, but for the values that name the coupling", "program": "dft", "known_error": "In our tests on 150 semiconductors to which it gave 1 to 4 eV, HSE06 missed the measured gap by 0.3 eV on average, and was up to about 1 eV too narrow in ionic ones."}, "notes": ["The change that spin–orbit coupling makes to the gap is from HSE06 made self-consistent with it.", "Coordinates of k are in the reciprocal axes of the conventional cell."], "caution": "The crystal's structure or ground state is in some doubt; see the notes after the results.", "values": {"band_gap_eV": 3.55, "gap_type": "indirect", "valence_top_at": "zone-boundary point k = (1, 0, −0.5)", "conduction_bottom_at": "Γ", "least_direct_gap_eV": 3.6, "least_direct_gap_at": "Γ", "band_gap_with_spin_orbit_eV": 3.53, "least_direct_gap_with_spin_orbit_eV": 3.59}, "structure": {"cell": {"a": 8.535, "b": 8.345, "c": 6.765, "beta": 124.14}, "sites": [["Li", "4i", 0.1191, 0, 0.8292], ["Li", "8j", 0.1563, 0.1674, 0.2181], ["N", "2a", 0, 0, 0], ["I", "2b", 0, 0.5, 0], ["Br", "4h", 0, 0.2297, 0.5]], "relaxed_in": "r²SCAN", "starting_structure": "a calculated one, made by putting other elements into a structure from the Materials Project or the Crystallography Open Database and relaxing it with the learned potential PET-OMat"}, "ground_state": {"method": "r²SCAN", "program": "dft", "energy_above_hull_meV_per_atom": 18, "band_gap_eV": 3.01, "band_gap_with_spin_orbit_eV": 2.99, "magnetic_order": "none"}, "notes_on_the_results": {"notes": ["The remaining notes are on the crystal's structure and ground state.", "The competing phase LiI in space group P6_3mc has its ions in tetrahedra, and isn't the usual form, which is rock salt."]}, "run_times": {"this_property": ["HSE06 single point with band energies, 2 runs (10 atoms): 6 s (3×3×3 k-mesh, bands at 1 k-point) and 11 s (32 k-points, bands at 4 k-points) on 16 vCPUs.", "HSE06+SOC single point with band energies (10 atoms, 3×3×3 k-mesh, bands at 1 k-point): 16 s on 16 vCPUs (AMD EPYC).", "Together these used 8.8 vCPU-minutes."]}}